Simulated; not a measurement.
{"material": "amorphous SiO₂/largely crystalline HfO₂ with an oxide layer of 50% Na and 50% Nb", "family": "dipole layers between amorphous silica and largely crystalline hafnia", "design": {"dopant": "Na", "codopant": "Nb", "share": 50}, "added_cations_1e14_per_cm2": {"Na": 3.63, "Nb": 3.63}, "method": "Learned potentials made this structure. NEP89 quenched the two films, and PET-MAD relaxed them, and then, with every mass set to 25 u, melted the middle of the stack at 5000 K, held it at 3200 K for 4.5 ps, cooled it to 1400 K in 9 ps and then to 100 K, and relaxed it. r²SCAN at 500 eV (PAW, Γ point, dipole correction) then relaxed it for up to 12 steps, towards 0.12 eV/Å. Atoms tagged 0 stayed where the potentials put them, and those tagged 2 moved as one body. The undoped stacks' and crystalline oxides' values were calculated beforehand in the DFT code, with the same PAW files. A threshold shift is the vacuum step of a blank, which is the same stack with a layer of HfO₂, less this stack's.", "check_against_measurements": "This method missed its check: for six elements, differences between mean shifts were 0.32 V off, where 0.25 was allowed and predicting no change gives 0.44. That supports a large change's direction, and not its size. The other quantities are unchecked. No measured shift was compared for Na. No measured shift was compared for Nb.", "limits": "There is no silicon channel, gate metal or fixed charge, and the layer was put at the interface by hand. The potentials have no explicit long-range electrostatics. PET-MAD's energies favour large dipoles more than r²SCAN's do, so it probably exaggerates differences between layers. The slab's free faces can set its gap. The melt's height is fixed by an assumed volume for each oxide, which the added thickness mostly repeats.", "note": "This is one small glass. Its step scatters from glass to glass by 0.6 to 1.2 V, depending on the layer, so only the mean of many is a prediction. A state's shares are as the DFT code divides it among the atoms, and another division would give other shares.", "zero_of_the_shifts": "The blank only adds HfO₂ to HfO₂, which should shift nothing, yet its vacuum step lies 0.26 ± 0.05 V from that of the stack with no layer, for an unknown cause. So the zero of these shifts is unsure by about that much, and those from the blank were mostly more negative than the measured ones.", "threshold_shift_of_all_cells_V": {"mean": -1.181, "standard_error": 0.086, "cells": 126, "mean_from_the_stack_with_no_layer": -0.92}, "r2SCAN": {"vacuum_step_hafnia_less_silica_eV": -0.368, "slab_gap_eV": 3.586, "highest_filled_state_shares": {"O": 0.96, "Si": 0.0, "Hf": 0.04, "Na": 0.0, "Nb": 0.0}, "lowest_empty_state_shares": {"O": 0.31, "Si": 0.0, "Hf": 0.07, "Na": 0.0, "Nb": 0.62}, "threshold_shift_V": -0.898, "largest_force_left_eV_per_angstrom": 0.118, "dopants": {"Na": {"effective_coordination_number": 5.05, "oxygen_bond_angstrom": 2.445, "share_of_its_oxygens_on_Si": 0.5, "share_of_its_oxygens_on_Hf": 0.68}, "Nb": {"effective_coordination_number": 4.54, "oxygen_bond_angstrom": 1.899, "share_of_its_oxygens_on_Si": 0.15, "share_of_its_oxygens_on_Hf": 0.8}}, "Si_O_Si_bridges": 42, "oxygens_on_one_Si": 12, "O_O_bonds": 0}, "structure_from_the_learned_potentials": {"cell_angstrom": [10.5, 10.5, 29.0], "elements": "O O Si O O O O O O Si Si O Si Si Si O O O Si O O O Si O O O Si Si O O Si O O O Si O Si O O Si O O O O O Si O Si O Si Si O O Si Si Si O O O O O Si O O O O Si Si O O O O Hf O O Hf Hf O O Hf O O O Hf O O O O O O O O O Hf O O O Hf Hf O O Hf O Hf O O Hf O Hf O Hf O O O Hf O Hf Hf O O O O O Hf Hf O Hf Hf Hf Hf O O O O O O Hf O O O O Hf O O O O Na O Nb O O Na O Nb Nb O O O Nb Na O O O Na", "tags": "01111011100000101111101111100001011011100010001001100011011011101101010121122121111122211211222211222111122221212111122222112112111111221122222211111111111111111111", "positions_angstrom": [[4.499, 5.243, 8.074], [1.805, 2.388, 9.767], [2.93, 4.681, 13.22], [9.918, 5.966, 15.483], [5.008, 6.131, 10.521], [5.368, 9.921, 7.903], [10.466, 5.118, 17.968], [9.536, 0.56, 10.062], [9.594, 8.372, 9.39], [0.792, 3.009, 8.724], [7.914, 2.068, 6.45], [8.447, 5.785, 8.583], [2.76, 0.124, 5.709], [0.438, 2.083, 5.939], [8.729, 6.986, 9.649], [2.792, 8.955, 5.296], [3.735, 3.788, 10.232], [7.205, 7.438, 9.952], [8.722, 5.943, 12.385], [7.165, 5.649, 11.969], [0.973, 9.644, 10.904], [0.823, 3.657, 5.555], [6.327, 6.8, 11.157], [5.912, 1.135, 9.894], [8.833, 9.25, 11.748], [7.849, 2.422, 10.979], [9.262, 3.126, 13.444], [3.788, 9.513, 8.097], [1.086, 4.467, 8.005], [6.609, 2.054, 5.445], [2.963, 7.455, 6.127], [6.313, 8.092, 12.183], [4.731, 3.863, 5.819], [5.478, 2.375, 12.128], [4.84, 4.774, 9.605], [4.02, 1.155, 5.291], [2.823, 2.68, 10.966], [8.591, 7.289, 13.386], [9.439, 6.381, 10.99], [8.201, 5.135, 7.126], [9.337, 1.757, 5.696], [6.716, 5.608, 6.557], [9.941, 2.174, 12.233], [8.079, 3.522, 7.154], [2.84, 0.066, 7.329], [6.01, 0.874, 8.319], [4.496, 4.562, 13.629], [5.057, 2.26, 5.977], [9.622, 5.495, 6.356], [9.356, 2.043, 10.699], [6.28, 2.494, 10.752], [3.342, 8.028, 7.604], [1.396, 0.926, 5.249], [5.08, 5.308, 6.544], [2.566, 10.035, 10.987], [7.766, 8.632, 12.816], [7.493, 1.018, 7.64], [0.933, 7.774, 13.954], [10.398, 2.845, 14.622], [1.676, 6.366, 6.144], [6.146, 3.827, 9.788], [5.478, 8.837, 19.052], [9.933, 3.105, 9.617], [4.261, 6.503, 5.746], [3.386, 9.627, 9.671], [5.278, 3.514, 16.113], [0.707, 5.04, 6.493], [9.873, 9.547, 10.524], [0.707, 1.94, 7.521], [2.962, 1.087, 11.433], [5.08, 1.998, 7.59], [4.334, 1.898, 17.798], [9.057, 4.652, 22.212], [8.943, 10.15, 20.036], [2.313, 3.793, 16.692], [3.806, 2.065, 23.317], [7.306, 2.066, 23.319], [1.94, 4.929, 14.464], [5.555, 6.014, 23.692], [9.954, 7.961, 15.416], [5.806, 0.944, 15.1], [2.034, 10.128, 20.092], [10.464, 8.042, 17.332], [7.191, 6.361, 19.629], [0.302, 8.788, 21.936], [9.058, 3.21, 23.741], [3.805, 8.787, 21.933], [9.488, 4.686, 12.974], [5.797, 10.063, 20.112], [3.81, 6.066, 21.734], [2.091, 7.228, 19.071], [2.012, 1.052, 16.189], [7.3, 8.786, 21.934], [9.05, 9.9, 22.219], [7.304, 6.068, 21.734], [9.051, 0.766, 23.691], [4.273, 5.17, 17.988], [8.891, 8.978, 18.266], [5.553, 9.904, 22.222], [7.31, 3.537, 21.925], [2.055, 3.207, 23.735], [0.516, 0.986, 19.664], [3.679, 2.192, 14.392], [5.654, 2.938, 14.167], [9.082, 7.367, 19.537], [0.306, 6.068, 21.732], [5.558, 4.654, 22.21], [5.554, 0.769, 23.698], [0.302, 7.311, 23.322], [9.263, 2.269, 19.692], [3.804, 7.312, 23.322], [5.126, 7.442, 19.821], [9.05, 8.456, 23.746], [5.552, 2.114, 19.823], [0.409, 6.274, 19.524], [3.713, 7.638, 14.734], [5.587, 3.634, 18.276], [0.304, 2.064, 23.316], [2.053, 6.012, 23.688], [3.808, 3.536, 21.924], [2.054, 0.765, 23.689], [0.302, 0.817, 21.732], [10.492, 9.945, 15.034], [7.374, 1.146, 19.588], [7.3, 7.311, 23.323], [10.031, 2.922, 17.11], [10.492, 1.042, 16.115], [2.053, 9.899, 22.217], [3.596, 6.023, 19.599], [0.521, 4.45, 15.91], [5.658, 4.874, 20.085], [9.018, 4.893, 20.098], [2.13, 2.004, 19.307], [8.222, 8.76, 16.215], [3.812, 0.817, 21.735], [2.054, 8.455, 23.744], [3.79, 0.872, 19.532], [4.261, 9.584, 18.293], [7.301, 0.817, 21.735], [0.306, 3.537, 21.922], [5.551, 8.458, 23.751], [2.058, 4.651, 22.21], [9.054, 6.014, 23.69], [5.556, 3.212, 23.737], [7.39, 5.077, 18.094], [7.402, 2.644, 18.111], [1.618, 1.5, 13.454], [3.142, 9.222, 12.273], [8.967, 3.788, 18.471], [8.49, 1.21, 15.63], [1.958, 4.931, 20.149], [2.086, 9.011, 17.724], [7.705, 3.014, 13.829], [2.627, 7.659, 13.348], [7.233, 10.499, 15.815], [2.808, 6.065, 12.329], [7.324, 9.661, 13.928], [6.9, 8.165, 18.498], [3.355, 2.376, 16.229], [5.093, 10.392, 13.039], [7.315, 0.05, 17.825], [2.329, 3.429, 12.307], [10.355, 0.146, 17.916], [4.196, 5.638, 15.796]]}, "structure_after_r2SCAN": {"cell_angstrom": [10.5, 10.5, 29.0], "elements": "O O Si O O O O O O Si Si O Si Si Si O O O Si O O O Si O O O Si Si O O Si O O O Si O Si O O Si O O O O O Si O Si O Si Si O O Si Si Si O O O O O Si O O O O Si Si O O O O Hf O O Hf Hf O O Hf O O O Hf O O O O O O O O O Hf O O O Hf Hf O O Hf O Hf O O Hf O Hf O Hf O O O Hf O Hf Hf O O O O O Hf Hf O Hf Hf Hf Hf O O O O O O Hf O O O O Hf O O O O Na O Nb O O Na O Nb Nb O O O Nb Na O O O Na", "tags": "01111011100000101111101111100001011011100010001001100011011011101101010121122121111122211211222211222111122221212111122222112112111111221122222211111111111111111111", "positions_angstrom": [[4.499, 5.243, 8.074], [1.825, 2.416, 9.761], [3.04, 4.657, 13.215], [10.035, 5.885, 15.445], [5.08, 6.124, 10.491], [5.368, 9.921, 7.903], [10.62, 5.007, 17.942], [9.574, 0.532, 10.031], [9.656, 8.36, 9.358], [0.792, 3.009, 8.724], [7.914, 2.068, 6.45], [8.447, 5.785, 8.583], [2.76, 0.124, 5.709], [0.438, 2.083, 5.939], [8.784, 6.985, 9.632], [2.792, 8.955, 5.296], [3.76, 3.796, 10.244], [7.273, 7.457, 9.962], [8.804, 5.898, 12.339], [7.248, 5.607, 11.913], [1.015, 9.624, 10.899], [0.823, 3.657, 5.555], [6.396, 6.776, 11.144], [5.912, 1.122, 9.89], [8.888, 9.208, 11.724], [7.876, 2.374, 10.958], [9.369, 3.088, 13.417], [3.788, 9.513, 8.097], [1.086, 4.467, 8.005], [6.609, 2.054, 5.445], [2.963, 7.455, 6.127], [6.373, 8.042, 12.198], [4.731, 3.863, 5.819], [5.527, 2.351, 12.124], [4.869, 4.763, 9.6], [4.02, 1.155, 5.291], [2.849, 2.677, 10.964], [8.66, 7.231, 13.353], [9.517, 6.358, 10.948], [8.201, 5.135, 7.126], [9.337, 1.757, 5.696], [6.716, 5.608, 6.557], [9.999, 2.126, 12.195], [8.079, 3.522, 7.154], [2.84, 0.066, 7.329], [6.01, 0.874, 8.319], [4.602, 4.51, 13.622], [5.057, 2.26, 5.977], [9.622, 5.495, 6.356], [9.383, 2.006, 10.68], [6.31, 2.474, 10.743], [3.342, 8.028, 7.604], [1.396, 0.926, 5.249], [5.08, 5.308, 6.544], [2.602, 10.015, 10.995], [7.837, 8.582, 12.804], [7.493, 1.018, 7.64], [0.958, 7.699, 13.82], [10.516, 2.806, 14.575], [1.676, 6.366, 6.144], [6.168, 3.8, 9.768], [5.652, 8.705, 19.026], [9.932, 3.088, 9.601], [4.261, 6.503, 5.746], [3.409, 9.611, 9.669], [5.405, 3.43, 16.103], [0.707, 5.04, 6.493], [9.923, 9.524, 10.505], [0.707, 1.94, 7.521], [2.979, 1.075, 11.405], [5.08, 1.998, 7.59], [4.472, 1.78, 17.772], [9.229, 4.506, 22.19], [9.122, 10.023, 20.011], [2.443, 3.692, 16.651], [3.978, 1.919, 23.296], [7.478, 1.92, 23.298], [2.065, 4.936, 14.465], [5.727, 5.868, 23.671], [10.056, 7.889, 15.361], [5.947, 0.893, 15.077], [2.202, 9.991, 20.054], [10.617, 7.974, 17.251], [7.362, 6.236, 19.608], [0.474, 8.642, 21.914], [9.23, 3.064, 23.72], [3.977, 8.642, 21.912], [9.578, 4.64, 12.912], [5.97, 9.918, 20.093], [3.982, 5.92, 21.712], [2.242, 7.094, 19.047], [2.14, 0.952, 16.129], [7.472, 8.64, 21.913], [9.222, 9.754, 22.198], [7.476, 5.922, 21.712], [9.223, 0.62, 23.67], [4.426, 5.053, 17.977], [9.053, 8.861, 18.232], [5.725, 9.758, 22.201], [7.482, 3.391, 21.904], [2.227, 3.061, 23.714], [0.678, 0.845, 19.648], [3.816, 2.103, 14.372], [5.769, 2.893, 14.163], [9.26, 7.241, 19.493], [0.478, 5.922, 21.711], [5.73, 4.508, 22.189], [5.726, 0.623, 23.677], [0.474, 7.165, 23.301], [9.439, 2.148, 19.652], [3.976, 7.166, 23.3], [5.299, 7.311, 19.8], [9.222, 8.31, 23.725], [5.696, 1.971, 19.807], [0.579, 6.125, 19.523], [3.688, 7.613, 14.779], [5.73, 3.51, 18.264], [0.476, 1.918, 23.294], [2.225, 5.866, 23.667], [3.98, 3.39, 21.902], [2.226, 0.619, 23.668], [0.474, 0.671, 21.711], [10.603, 9.874, 14.974], [7.535, 1.024, 19.583], [7.472, 7.166, 23.302], [10.147, 2.828, 17.051], [10.624, 0.936, 16.092], [2.225, 9.753, 22.196], [3.756, 5.908, 19.585], [0.637, 4.381, 15.886], [5.835, 4.735, 20.06], [9.19, 4.766, 20.075], [2.284, 1.873, 19.288], [8.34, 8.678, 16.178], [3.984, 0.671, 21.713], [2.226, 8.309, 23.723], [3.948, 0.738, 19.505], [4.442, 9.454, 18.258], [7.473, 0.672, 21.714], [0.478, 3.391, 21.9], [5.723, 8.312, 23.73], [2.23, 4.505, 22.189], [9.226, 5.868, 23.669], [5.728, 3.066, 23.715], [7.569, 4.964, 18.068], [7.543, 2.529, 18.123], [1.745, 1.435, 13.465], [3.193, 9.207, 12.277], [9.119, 3.67, 18.448], [8.619, 1.116, 15.594], [2.131, 4.793, 20.122], [2.245, 8.88, 17.693], [7.817, 2.976, 13.821], [2.685, 7.611, 13.331], [7.352, 10.426, 15.813], [2.938, 6.029, 12.305], [7.419, 9.609, 13.92], [7.071, 8.035, 18.472], [3.484, 2.273, 16.212], [5.16, 10.358, 13.077], [7.48, -0.054, 17.824], [2.401, 3.402, 12.332], [10.51, 0.047, 17.881], [4.246, 5.569, 15.801]]}, "run_times": ["melt and quench of 2 cells with the learned potential PET-MAD, 64 runs (164 atoms): 2,143 to 8,063 s each on 4 vCPUs (AMD EPYC, Intel Xeon).", "r²SCAN relaxation, 127 runs (164 atoms): 98 to 1,112 s each on 16 vCPUs (AMD EPYC, Intel Xeon).", "HSE06 single point, 3 runs (164 atoms): 463 to 929 s each on 16 vCPUs (AMD EPYC, Intel Xeon)."]}